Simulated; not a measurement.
{"formula": "SiTe", "space_group": "Cmc2_1", "property": "Seebeck coefficient against doping and temperature", "of": {"carriers": "electrons"}, "method": {"name": "Boltzmann equation at a constant relaxation time, on HSE06's bands with spin–orbit coupling, as our own script fitted them to its levels and r²SCAN's", "program": "The DFT code and BoltzTraP2 26.3.1", "known_error": "In our tests on 16 doped crystals with gaps under 1 eV in r²SCAN, it missed 66 measured coefficients by 20 μV/K in the median, and nine in ten by under 70."}, "notes": ["BoltzTraP2 interpolated the bands from 620 k-points that symmetry leaves distinct, and misses further points near the edges by about 2 meV.", "Each mass is that of one parabolic band with as many electrons and the same conductivity or Seebeck coefficient. Those are of the electrons alone, and count the undoped crystal's own among them.", "The values without an axis are for grains of all orientations side by side.", "While one sign of carrier conducts, the coefficient depends on how the relaxation time changes with energy, and not on its length. The second set of values has scattering in proportion to the density of states, which in doped crystals missed measurements by more, nearly always falling short, and sometimes had the wrong sign.", "Doping only moves the Fermi level in the static crystal's bands, which is crude at 10²¹ per cm³. Phonon drag and polarons are left out, and whether the crystal can be so doped or so heated isn't calculated.", "The remaining notes are on the crystal's structure and ground state.", "Without spin–orbit coupling, a narrow gap in r²SCAN+rVV10 of a compound of Sb, Te, Hg or Tl can be too wide as well as too narrow."], "caution": "Some of these results are doubtful; see the notes after them.", "structure": {"cell": {"a": 3.839, "b": 14.69, "c": 4.066}, "sites": [["Si", "4a", 0, 0.0414, 0], ["Te", "4a", 0, 0.3496, 0.3936]], "relaxed_in": "r²SCAN+rVV10", "starting_structure": "a calculated one from the Alexandria database"}, "values": {"net_doping_per_cm3": [1e+18, 1e+19, 1e+20, 1e+21], "seebeck_coefficient_microvolt_per_K": {"300 K": [-418, -227, -74, -29], "600 K": [-506, -310, -130, -57], "900 K": [-483, -362, -178, -85]}, "seebeck_coefficient_with_scattering_by_density_of_states_microvolt_per_K": {"300 K": [-365, -178, -49, 13], "600 K": [-457, -262, -92, 19], "900 K": [-484, -309, -125, 11]}, "seebeck_coefficient_by_axis_microvolt_per_K": {"a": {"300 K": [-421, -229, -74, -23], "600 K": [-507, -310, -129, -50], "900 K": [-510, -360, -173, -85]}, "b": {"300 K": [-407, -214, -62, -23], "600 K": [-487, -291, -111, -48], "900 K": [-456, -339, -154, -74]}, "c": {"300 K": [-423, -231, -78, -32], "600 K": [-513, -317, -137, -60], "900 K": [-482, -370, -186, -87]}}, "conductivity_over_relaxation_time_1e18_per_ohm_m_s": {"300 K": [0.11, 1.1, 9.7, 58], "600 K": [0.1, 1.0, 9.2, 57], "900 K": [0.11, 0.91, 8.5, 56]}, "conductivity_over_relaxation_time_by_axis_1e18_per_ohm_m_s": {"a": {"300 K": [0.072, 0.71, 6.5, 33], "600 K": [0.066, 0.66, 6.1, 32], "900 K": [0.07, 0.6, 5.5, 33]}, "b": {"300 K": [0.081, 0.78, 5.9, 23], "600 K": [0.065, 0.64, 5.3, 22], "900 K": [0.065, 0.53, 4.6, 22]}, "c": {"300 K": [0.18, 1.8, 17, 120], "600 K": [0.17, 1.7, 16, 120], "900 K": [0.19, 1.6, 15, 110]}}, "undoped_seebeck_coefficient_microvolt_per_K": {"600 K": -372, "900 K": -252}, "undoped_seebeck_coefficient_with_scattering_by_density_of_states_microvolt_per_K": {"600 K": -728, "900 K": -508}, "undoped_seebeck_coefficient_by_axis_microvolt_per_K": {"a": {"600 K": -597, "900 K": -402}, "b": {"600 K": -345, "900 K": -216}, "c": {"600 K": -310, "900 K": -217}}, "undoped_conductivity_over_relaxation_time_1e18_per_ohm_m_s": {"600 K": 0.0015, "900 K": 0.052}, "undoped_conductivity_over_relaxation_time_by_axis_1e18_per_ohm_m_s": {"a": {"600 K": 0.00083, "900 K": 0.03}, "b": {"600 K": 0.00097, "900 K": 0.031}, "c": {"600 K": 0.0026, "900 K": 0.094}}, "undoped_carriers_of_each_sign_per_cm3": {"600 K": 1.1e+16, "900 K": 4.1e+17}, "fermi_level_above_the_conduction_band_bottom_eV": {"300 K": [-0.06, 0.01, 0.13, 0.5], "600 K": [-0.18, -0.06, 0.11, 0.48], "900 K": [-0.31, -0.14, 0.08, 0.46]}, "conductivity_mass_in_electron_masses": {"300 K": [0.25, 0.26, 0.29, 0.48], "600 K": [0.28, 0.28, 0.31, 0.49], "900 K": [0.31, 0.31, 0.33, 0.5]}, "seebeck_mass_in_electron_masses": {"300 K": [0.56, 0.56, 0.55, 0.96], "600 K": [0.55, 0.55, 0.54, 0.96], "900 K": [0.56, 0.56, 0.57, 0.99]}, "highest_power_factor_over_relaxation_time_1e10_W_per_m_K2_s": {"300 K": 6.7, "600 K": 19, "900 K": 40}, "doping_at_that_power_factor_per_cm3": {"300 K": 3e+19, "600 K": 1e+21, "900 K": 1e+21}, "seebeck_coefficient_at_that_power_factor_microvolt_per_K": {"300 K": -142, "600 K": -57, "900 K": -85}, "with_a_coefficient_of_at_least_100_microvolt_per_K": {"highest_power_factor_over_relaxation_time_1e10_W_per_m_K2_s": {"600 K": 16, "900 K": 28}, "doping_at_that_power_factor_per_cm3": {"600 K": 7e+19, "900 K": 4e+20}, "seebeck_coefficient_at_that_power_factor_microvolt_per_K": {"600 K": -154, "900 K": -100}}, "gap_of_these_bands_eV": 0.91}, "ground_state": {"method": "r²SCAN+rVV10", "program": "dft", "energy_above_hull_meV_per_atom": 58, "magnetic_order": "none"}, "notes_on_the_results": {"notes": ["The bands are r²SCAN's, corrected by a fit to HSE06's own levels at 70 k-points. Near the edges the fit misses a point that is left out of it by about 4 meV, on average.", "The bands have a gap of 0.91 eV, against a gap of 0.60 eV in r²SCAN with spin–orbit coupling.", "Within 0.3 eV of their bottom, the conduction bands have minima at the zone-boundary point k = (0.5, 0.5, 0) (2 valleys). Here k is in the reciprocal axes of the conventional cell. Valleys with a barrier of under 15 meV between them count as one.", "The undoped crystal's own electrons and holes change the coefficient by 10 μV/K or more up to 10¹⁸ per cm³ at 900 K, and the second set's often at heavier doping and lower temperature too. Those values hang on the gap, and on giving electrons and holes the same relaxation time.", "The undoped values hang on the gap, and the coefficient above all on the assumption that electrons and holes have the same relaxation time. At 600 K they hold only for a perfect crystal, since a real one's defects can outnumber so few carriers. At 300 K the gap is too wide for the sums to give them.", "The highest power factor is sought among the dopings of 10¹⁷ to 10²¹ per cm³ that give the coefficient the carriers' own sign, and leave the Fermi level within 0.5 eV of the gap. At 600 and 900 K it is still rising at one of those limits. At 600 and 900 K its coefficient is under 100 μV/K in size, so the carriers' own conduction of heat would leave a poor thermoelectric.", "The remaining notes are on the crystal's structure and ground state.", "The crystal's relaxation began in space group P2_1 with 4 atoms in the primitive cell, and ended within 0.03 Å of the higher symmetry of space group Cmc2_1."]}, "run_times": {"this_property": ["r²SCAN single point, 2 runs (4 atoms): 5 s (72 k-points) and 8 s (336 k-points) on 4 vCPUs (Intel Xeon).", "r²SCAN single point with band energies, 2 runs (4 atoms, 216 k-points): 8 s (bands at 51 k-points) and 16 s (bands at 203 k-points) on 4 vCPUs.", "r²SCAN+SOC single point with band energies, 4 runs (4 atoms, 189 k-points): from 12 s (bands at 68 k-points) to 40 s (bands at 205 k-points) on 16 vCPUs (AMD EPYC), summing to 85 s.", "r²SCAN+SOC single point with band energies, 4 runs (4 atoms, 189 k-points): from 14 s (bands at 4 k-points) to 24 s (bands at 22 k-points) on 4 vCPUs (AMD EPYC), summing to 73 s.", "Gaussian-process model of a hybrid's correction to the bands, 3 runs: 2 to 3 s each on 4 vCPUs (AMD EPYC), summing to 7 s.", "HSE06+SOC single point with band energies, 2 runs (4 atoms, 72 k-points, light settings): 50 s (bands at 20 k-points) and 58 s (bands at 28 k-points) on 16 vCPUs (AMD EPYC).", "BoltzTraP2, band interpolation and Boltzmann transport (4 atoms, 10 bands, 620 irreducible k-points): 30 s on 4 vCPUs (AMD EPYC).", "BoltzTraP2, band interpolation and search for valleys (4 atoms, 10 bands, 620 irreducible k-points): 26 s on 4 vCPUs (AMD EPYC).", "Together these used 63 vCPU-minutes."]}}